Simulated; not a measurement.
{"formula": "TlPb2PuBr8", "space_group": "P2/m", "property": "refractive index and optical absorption", "method": {"name": "r²SCAN+rVV10 by independent particles, moved to HSE06's gap, without excitons, local fields, phonons or spin–orbit coupling", "program": "dft", "known_error": "We have no test on magnets, and in our tests on 54 other crystals with direct gaps over 1.2 eV, it missed the refractive index measured below the gap by 3% on average."}, "notes": ["Spin–orbit coupling, which is left out, splits a partly filled f shell, and may change the gap and this spectrum markedly.", "The onsets share the error of HSE06's gap. We have no test on such magnets, and in our tests on four magnetic dioxides of actinides HSE06 missed the measured gap by 0.3 eV on average.", "Coordinates of k are in the reciprocal axes of the conventional cell.", "The remaining notes are on the crystal's structure and ground state.", "A partly filled 5f shell has several states in r²SCAN, and a calculation can end in one that is up to 0.1 eV per atom above the lowest, with another gap and another ranking of the magnetic orders.", "r²SCAN puts the filled 5f levels of plutonium too high and the empty ones too low, so the real gap may be much wider than r²SCAN's, as it was by 1.5 to 2 eV in our tests of three dioxides.", "With spin–orbit coupling a gap in r²SCAN+rVV10 is usually too narrow, so it needn't be nearer the real one than the gap without.", "r²SCAN+rVV10 can choose the wrong magnetic order, or give one to a crystal that really has none."], "caution": "The crystal's structure or ground state is in some doubt; see the notes after the results.", "structure": {"cell": {"a": 6.877, "b": 9.08, "c": 7.057, "beta": 90.84}, "sites": [["Tl", "1a", 0, 0, 0], ["Pb", "2l", 0.5, 0.2476, 0.5], ["Pu", "1b", 0, 0.5, 0], ["Br", "2m", 0.2557, 0, 0.6224], ["Br", "2n", 0.2331, 0.5, 0.6584], ["Br", "4o", 0.2585, 0.2774, 0.1405]], "relaxed_in": "r²SCAN+rVV10", "starting_structure": "a calculated one from the Alexandria database"}, "values": {"refractive_index_at_long_wavelengths": 1.95, "electronic_permittivity": 3.81, "refractive_index_at_589_nm": 2.0, "refractive_index_at_589_nm_by_polarisation": {"at 11° from c": 1.98, "at 11° from a": 2.01, "along b": 2.02}, "birefringence_at_long_wavelengths": 0.045, "birefringence_at_589_nm": 0.045, "abbe_number": 25, "onset_of_direct_absorption_at_1_per_μm_eV": 3.32, "onset_above_band_gap_eV": 0.52, "onset_of_direct_absorption_at_10_per_μm_eV": 5.24, "direct_absorption_at_589_nm_per_μm": 0, "efficiency_of_an_ideal_solar_cell_0.5_μm_thick_by_direct_absorption_percent": 1.0}, "ground_state": {"method": "r²SCAN+rVV10", "program": "dft", "energy_above_hull_meV_per_atom": 72, "magnetic_order": "ferromagnetic", "kind_of_order_is_decided_in_this_method": false}, "notes_on_the_results": {"notes": ["Every transition is moved up by 1.85 eV, which makes the least direct gap 2.84 eV, as in HSE06. The band gap in HSE06 is 2.80 eV, and without phonons nothing is absorbed between the two.", "The transition across r²SCAN+rVV10's least direct gap, at the zone-boundary point k = (0, 0.5, 0), is forbidden or nearly so: its Kane energy 2|p|²/m is under 0.01 eV. The first transition at that point whose mean Kane energy is 1 eV or more lies 2.36 eV higher.", "Direct absorption that is under 1 per μm, but can still matter in a thick piece, begins at the least direct gap of 2.84 eV.", "Some polarisation reaches 1 per μm at 3.30 eV, and each has done so by 4.05 eV. But they don't all reach it at once until 4.36 eV.", "Up to 10 eV, the mean ε₂, smoothed by 0.1 eV, has a peak of 7.5 at 7.5 eV.", "Sunlight (AM1.5G) offers 3.1 mA/cm² above the band gap of 2.80 eV, of which a film 500 nm thick on a mirror, with no reflection at its front, absorbs 0.4. With only the radiative loss of a perfect absorber with that gap, a film's efficiency would be 1.0%. That is as uncertain as the absorption near the edge.", "The shift exceeds the gap that it corrects, so the strength of the absorption near the edge is uncertain. Where that absorption is strong, the index is uncertain too, even at long wavelengths. In a magnet one shift for all transitions is crude, and those within an ion's own shell, which colour many such crystals, are missing. With Tl, Pb and Pu, spin–orbit coupling could lower the edge by anything from almost nothing to about 1.2 eV, and no value from this spectrum is corrected for that. If p, d or f levels of Tl, Pb and Pu form a band edge, spin–orbit coupling mixes them, which can brighten a weak or forbidden transition, though not one that parity forbids, and can shrink the spread between polarisations. r²SCAN+rVV10 misplaces the f levels of Pu, so the transitions from or to them are unreliable.", "The remaining notes are on the crystal's structure and ground state.", "The ground state's moments on plutonium are the spins alone, without the orbital moments that spin–orbit coupling brings. The real moments on plutonium, and their order, may be quite different, or they may vanish.", "The magnetic order is undecided, since the lowest states are too close to rank with confidence."]}, "run_times": {"this_property": ["HSE06 single point with band energies (12 atoms, 3×3×3 k-mesh, bands at 8 k-points, spin-polarised): 8.8 min on 16 vCPUs (Intel Xeon).", "HSE06 single point with band energies (12 atoms, 3×3×3 k-mesh, bands at 8 k-points, spin-polarised): 21 min on 32 vCPUs (AMD EPYC).", "PBEsol+U single point, 2 runs (12 atoms, 8 k-points, spin-polarised): 11 to 31 s each on 4 vCPUs.", "PBEsol+U search for the lowest filling of the orbitals (12 atoms, 8 k-points, spin-polarised, light settings): 3.1 min on 4 vCPUs (Intel Xeon).", "r²SCAN+rVV10 single point with independent-particle optics, 2 runs (12 atoms, 96 k-points, spin-polarised): 2.2 min (1 k-point for the optics, 33 empty bands) and 21 min (87 empty bands, k·p interpolation between the k-points) on 16 vCPUs (Intel Xeon).", "Together these used 20 vCPU-hours."]}}